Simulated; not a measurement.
{"formula": "Bi2O3", "space_group": "Pccn", "property": "point defect", "of": {"defect": "Pb on Bi's site"}, "method": {"name": "DD-RSH-CAM supercell at one k-point, with the atoms held where r²SCAN left them after a search in PBEsol, and corrected for its size", "program": "VASP 6.6.1, with our DFT code for the band gap and the permittivities, and pydefect 0.10.1 for the correction", "known_error": "Four deep acceptors' levels were 0.4 to 1.2 eV deeper than measured."}, "notes": ["Charges from +1 to −1 were calculated, in a supercell of 80 atoms whose images lie 11.2 Å apart. There, at one mean-value k-point, away from Γ, VASP relaxed eight defect structures with PBEsol, and then, with r²SCAN, the best at each charge that the defect held. A relaxation stops, often at its first step in the second functional, once it is predicted to gain under 4 meV more in the first or 8 meV in the second, and that gain is counted. One that runs out of steps may have up to 50 meV left. The size correction (after Kumagai and Oba) uses a static permittivity of 15 to 63 by axis.", "VASP then ran DD-RSH-CAM on four of the defect's structures and on the perfect cell, with the atoms held. Those are the states that were stable in r²SCAN or might become so, and the hybrid hasn't tested any other charge. The valence-band top is the perfect cell's highest level, moved by r²SCAN's step from its k-point to the true top, and the gap of 3.9 eV is DD-RSH-CAM's by our DFT code. These values leave out spin–orbit coupling, which narrows the ground state's gap by 0.09 eV. DD-RSH-CAM's share of exact exchange falls from 100% at short range to 20% at long range, which is the inverse of the crystal's electronic permittivity, and is half way between at 0.4 Å.", "Spin–orbit coupling is left out, and could move a level in the 6p shell of Pb by half an eV or more, though hardly one in its 6s shell.", "Only the nearest neighbours are listed, so longer bonds may be left out.", "In our tests on nine oxides of Zn, Cd or main-group metals, DD-RSH-CAM's gap was always wider than the measured one, by 0.7 eV on average. So this gap may be too wide, and levels may lie nearer one edge or both than is given."], "caution": "Some of these results are doubtful; see the notes after them.", "values": {"host_band_gap_eV": 3.95, "stable_charges": [1, -1], "transition_levels": [{"charges": "+1/-1", "above_valence_band_eV": 1.35, "below_conduction_band_eV": 2.6}]}, "structure": {"cell": {"a": 5.118, "b": 12.689, "c": 5.602}, "sites": [["Bi", "8e", 0.0418, 0.1261, 0.1823], ["O", "4c", 0.25, 0.25, 0.4902], ["O", "8e", 0.1256, 0.0575, 0.8343]], "relaxed_in": "r²SCAN", "starting_structure": "a measured one from the Crystallography Open Database"}, "ground_state": {"method": "r²SCAN", "program": "our DFT code", "energy_above_hull_meV_per_atom": 0, "magnetic_order": "none"}, "notes_on_the_results": {"notes": ["As the Fermi level rises through the gap, the defect's charge goes from +1 to −1. (+1/−1) lies 1.35 eV above the valence-band top and 2.60 eV below the conduction-band bottom. It takes more than one electron at once (negative U), and there the charge 0 lies 0.18 eV higher.", "Counting from the valence-band top, the study from r²SCAN's energies, in HSE06's gap of 3.3 eV, has (+1/−1) at 0.86 eV. That puts (+1/−1) 2.42 eV below HSE06's conduction-band bottom.", "At a charge of −1, it has 5 O at 2.25 to 2.70 Å, where Bi had 5 O at 2.09 to 2.57 Å. At a charge of +1, it has 5 O at 2.10 to 2.25 Å, where Bi had 4 O at 2.09 to 2.48 Å, and one O atom has moved 1.0 Å off its site.", "At a charge of +1, DD-RSH-CAM leaves a force of 1.1 eV/Å, net of any in the perfect cell, on an atom, so that state might gain up to some tenths of an eV by relaxing.", "Another form of this crystal is 3 meV per atom lower, so this one may be unstable to a distortion that this supercell can't hold.", "The remaining notes are on the crystal's structure and ground state.", "Without spin–orbit coupling, a wide gap in r²SCAN of an oxide of Bi is typically within about 10% of the measured edge of absorption."]}, "run_times": {"this_property": ["Our DFT code, r²SCAN DFPT permittivity and Born charges with their ground state (20 atoms, 48 k-points, further k-points of its own for the field's response): 35 s on 16 vCPUs (AMD EPYC).", "Our DFT code, RPA@r²SCAN dielectric matrix at one q-point with its ground state (20 atoms, 2 k-points, 1,518 empty bands, 150 eV screening cutoff): 40 s on 16 vCPUs (AMD EPYC).", "Our DFT code, DD-RSH-CAM single point (20 atoms, 24 k-points): 1.7 min on 16 vCPUs (AMD EPYC).", "Our DFT code, r²SCAN single point (20 atoms, 24 k-points): 14 s on 4 vCPUs (AMD EPYC).", "Our DFT code, HSE06 single point (20 atoms, 24 k-points): 51 s on 16 vCPUs (AMD EPYC).", "Our DFT code, r²SCAN single point with band energies (20 atoms, 64 k-points, bands at 4 k-points): 18 s on 4 vCPUs (AMD EPYC).", "Our DFT code, r²SCAN DFPT Γ-point phonons, permittivity and Born charges with their ground state (20 atoms, 48 k-points, further k-points of its own for the field's response): 1.7 min on 16 vCPUs (AMD EPYC).", "Our DFT code, r²SCAN DFPT Γ-point phonons with their ground state (20 atoms, 168 k-points): 2.4 min on 16 vCPUs (AMD EPYC).", "pydefect, finite-size charge corrections, 17 runs: 2 to 4 s each on 4 vCPUs, summing to 39 s.", "Its runs, timed or not, include those on the perfect crystal, and the semilocal search for the defect's structures."]}}